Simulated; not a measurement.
{"formula": "Zr(SeO4)2", "space_group": "Pnma", "property": "orbital make-up of the electronic states", "method": {"name": "r²SCAN, with Löwdin's projections of the states", "program": "our DFT code", "known_error": "In our tests on 61 crystals, our DFT code and VASP agreed within 0.05 eV on a centre and 1 point on a share nine times in ten, but another choice of orbitals often changes a share by 10 to 60% of itself, and typically moves a centre by 0.1 eV, or by 0.3 for an early metal's d and 0.7 for a metal's p."}, "notes": ["Our DFT code projects the states on free atoms' orbitals, made orthogonal by Löwdin's method, and our own script averages over energy, so counts and shares are approximate.", "A shell's centre is the mean energy of the middle 80% of its filled states, over all its element's atoms, and its marks are the means around their 10% and 90% points. Its count includes its share of the bonds, so a formally empty shell has one too.", "What a shell has below the lowest energy that is counted, as in the 2s bands of N, O and F, is left out, so its count can be short.", "Energies are from the valence-band top, and states are counted down to −12 eV. A shell may have gaps between its marks, so its centre is a mean and needn't be a level. Weight in a distant band can pull a mark far out, and the centre too.", "The shares of the highest filled and the lowest empty state are means over any states that are degenerate with them. Those within 0.3 eV can differ, since a flatter band nearby can outweigh that state.", "The rest of the states lies in shells that aren't named, such as most elements' outer s, or in no orbital, as between the atoms. Most metals' empty p shells aren't projected on, so their neighbours' counts and shares take in part of that weight.", "These states are calculated without spin–orbit coupling, which would split Se 4p.", "The remaining notes are on the crystal's structure and ground state.", "The gap in r²SCAN is typically 20 to 30% too narrow, by our tests."], "values": {"filled_shells": {"Zr 4d": {"electrons_per_atom": 1.7, "centre_eV": -4.2, "lower_mark_eV": -8.3, "upper_mark_eV": -1.5}, "Se 4p": {"electrons_per_atom": 1.4, "centre_eV": -5.71, "lower_mark_eV": -6.7, "upper_mark_eV": -2.8}, "O 2p": {"electrons_per_atom": 4.9, "centre_eV": -2.47, "lower_mark_eV": -6.5, "upper_mark_eV": -0.5}}, "shares_within_0.3_eV_of_the_valence_band_top_percent": {"O 2p": 98, "Zr 4d": 1, "the rest": 1}, "shares_within_0.3_eV_of_the_conduction_band_bottom_percent": {"Zr 4d": 44, "O 2p": 20, "Se 4p": 2, "the rest": 34}, "shares_of_the_highest_filled_state_percent": {"O 2p": 98, "the rest": 1}, "shares_of_the_lowest_empty_state_percent": {"Zr 4d": 44, "O 2p": 19, "Se 4p": 1, "the rest": 35}}, "structure": {"cell": {"a": 8.917, "b": 5.684, "c": 11.428}, "sites": [["Zr", "4c", 0.2437, 0.25, 0.105], ["Se", "4c", 0.0005, 0.25, 0.8457], ["Se", "4c", 0.1494, 0.25, 0.4064], ["O", "4c", 0.0611, 0.25, 0.9816], ["O", "4c", 0.1238, 0.25, 0.745], ["O", "4c", 0.2752, 0.25, 0.3021], ["O", "4c", 0.4783, 0.25, 0.1464], ["O", "8d", 0.113, 0.5213, 0.168], ["O", "8d", 0.1708, 0.0129, 0.4858]], "relaxed_in": "r²SCAN", "starting_structure": "a calculated one from the Open Quantum Materials Database"}, "ground_state": {"method": "r²SCAN", "program": "our DFT code", "energy_above_hull_meV_per_atom": 31, "magnetic_order": "none"}, "run_times": {"this_property": ["Our DFT code, r²SCAN single point with density of states (44 atoms, 45 k-points, 350-point k-mesh for the density of states): 93 s on 16 vCPUs (Intel Xeon)."]}}